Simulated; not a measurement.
{"formula": "C17H18Br2N2O", "space_group": "C2/c", "property": "relaxed structure and formation energy", "method": {"name": "r²SCAN+rVV10", "program": "dft", "known_error": "On molecular and organic crystals with hydrogen in our tests, none with a Hubbard U, it put 14 formation energies 0.1 eV per atom below their measured enthalpies, and made volumes 5% too small, on average. Its competing phases and elements may have used any of our builds. Put on one zero, their energies agreed within 0.13 meV per atom in nine of ten, but about one magnetic run in fifty ended in another state."}, "notes": ["The hull is built from a list of measured and predicted phases of these elements, in the same method. Most of those were relaxed by a learned potential and then loosely by DFT, which in a few left the potential's cell as it was.", "The formation energy leaves out zero-point energy, which matters with so much hydrogen.", "The cohesive energy is relative to free atoms, and not to free molecules.", "An organic compound can lie far above the hull and still keep, since its bonds change only over high barriers.", "The groups are judged by their atoms' distances, and leave out bonds to metals.", "A label such as C1 counts that element's sites, in the structure's order.", "The formation energy is relative to graphite, H₂ molecules, O₂ molecules, N₂ molecules and solid Br₂.", "Our list of phases has no other structure of this formula, so none was compared.", "In a crystal of molecules, the gap in r²SCAN+rVV10 was typically 35 to 45% narrower than by G₀W₀ in our tests."], "values": {"formation_energy_eV_per_atom": -0.063, "energy_above_hull_meV_per_atom": 261, "cohesive_energy_eV_per_atom": 4.78, "band_gap_eV": 2.17, "gap_is_direct": false, "least_direct_gap_eV": 2.19, "density_g_per_cm3": 1.8, "volume_Å3_per_atom": 9.81, "magnetic_order": "none", "covalent_groups_of_non_metals_per_formula_unit": {"C17H18Br2N2O": 1}, "dimensions_of_bonding": 0, "is_polar": false, "nearest_neighbours_Å": {"C–H": 1.08, "C–O": 1.24, "C–C": 1.38, "C–N": 1.38, "C–Br": 1.91}, "neighbours": {"C1": "1 O at 1.24 Å and 2 C at 1.48 Å", "C2": "3 C (2 at 1.40 and 1 at 1.48 Å)", "C3, C4 and C6": "1 H at 1.08 Å and 2 C at 1.38 to 1.41 Å (C–C–C 121 to 123°)", "C5": "2 C at 1.38 and 1.42 Å (122° apart) and 1 Br at 1.91 Å", "C7": "1 N at 1.38 Å and 2 C at 1.41 and 1.42 Å", "C8 and C9": "3 H at 1.09 to 1.10 Å and 1 N at 1.45 to 1.46 Å", "H1, H2, H3, H4, H5, H6, H7, H8 and H9": "1 C at 1.08 to 1.10 Å", "O": "1 C at 1.24 Å", "N": "3 C (1 at 1.38, 1 at 1.45 and 1 at 1.46 Å)", "Br": "1 C at 1.91 Å"}, "lowest_mixture_of_other_formulas": [{"formula": "C", "share_of_atoms": 0.375}, {"formula": "NH4Br", "space_group": "P-43m", "share_of_atoms": 0.3, "formation_energy_eV_per_atom": -0.6, "structure_is_from": "the Materials Project"}, {"formula": "CH4", "space_group": "I-43m", "share_of_atoms": 0.25, "formation_energy_eV_per_atom": -0.258, "structure_is_from": "the Materials Project"}, {"formula": "H2O", "space_group": "R-3", "share_of_atoms": 0.075, "formation_energy_eV_per_atom": -1.067, "structure_is_from": "the Materials Project"}], "energy_above_that_mixture_meV_per_atom": 261}, "structure": {"cell": {"a": 18.225, "b": 8.044, "c": 13.8, "beta": 129.15}, "sites": [["C", "4e", 0, 0.2302, 0.25], ["C", "8f", 0.0472, 0.3195, 0.2092], ["C", "8f", 0.0584, 0.231, 0.1318], ["C", "8f", 0.0813, 0.4825, 0.241], ["C", "8f", 0.0978, 0.3032, 0.0839], ["C", "8f", 0.1249, 0.4478, 0.6973], ["C", "8f", 0.1345, 0.467, 0.1165], ["C", "8f", 0.1828, 0.2777, 0.5758], ["C", "8f", 0.2507, 0.0381, 0.9219], ["H", "8f", 0.0309, 0.1054, 0.1053], ["H", "8f", 0.0771, 0.4459, 0.8038], ["H", "8f", 0.121, 0.2194, 0.5566], ["H", "8f", 0.1528, 0.3229, 0.7262], ["H", "8f", 0.1816, -0.01, 0.8408], ["H", "8f", 0.1871, 0.2372, 0.504], ["H", "8f", 0.2467, 0.2348, 0.6667], ["H", "8f", 0.2584, -0.0136, 0.5057], ["H", "8f", 0.2483, 0.3283, 0.088], ["O", "4e", 0, 0.0764, 0.25], ["N", "8f", 0.1732, 0.4572, 0.5684], ["Br", "8f", 0.0856, 0.1779, 0.9571]], "relaxed_in": "r²SCAN+rVV10", "before_relaxation": {"source": "a measured one from the Crystallography Open Database", "space_group": "C2/c", "cell": {"a": 18.632, "b": 8.288, "c": 14.009, "beta": 127.8}, "sites": [["C", "4e", 0, 0.2198, 0.25], ["C", "8f", 0.0459, 0.3087, 0.2078], ["C", "8f", 0.053, 0.2304, 0.1255], ["C", "8f", 0.0833, 0.4617, 0.2466], ["C", "8f", 0.0929, 0.3051, 0.0802], ["C", "8f", 0.1269, 0.4669, 0.7042], ["C", "8f", 0.1327, 0.4588, 0.1194], ["C", "8f", 0.1854, 0.2917, 0.5885], ["C", "8f", 0.2475, 0.0451, 0.9053], ["H", "8f", 0.0304, 0.1262, 0.1007], ["H", "8f", 0.0793, 0.483, 0.801], ["H", "8f", 0.1275, 0.2406, 0.5497], ["H", "8f", 0.1532, 0.3657, 0.7337], ["H", "8f", 0.1999, 0.053, 0.8199], ["H", "8f", 0.2129, 0.2536, 0.553], ["H", "8f", 0.224, 0.2663, 0.6731], ["H", "8f", 0.2266, 0.0172, 0.4418], ["H", "8f", 0.2359, 0.3487, 0.06], ["O", "4e", 0, 0.0724, 0.25], ["N", "8f", 0.1731, 0.4659, 0.5728], ["Br", "8f", 0.0828, 0.1931, 0.9536]]}}, "measured": ["Measured at an unlisted temperature: a = 18.632 Å, b = 8.288 Å, c = 14.009 Å and β = 127.80° (Vaz et al., CrystEngComm, 2017; COD 7227877). The relaxed volume is 8.2% smaller. In the measured cell, the relaxed fractional coordinates put every atom but H within 0.21 Å of its measured place, and every H within 0.78 Å. A measured place of H is often rough, above all where it was found with X-rays, which hardly see H and put it too near the atom that it is bonded to."], "notes_on_the_results": {"notes": ["DFT reaches this structure both by itself and after a learned potential has taken the relaxation's first steps. No distortion of lower symmetry was looked for, except any that an order of spins or orbitals brings, so the crystal may be unstable against one.", "Its volume ends 8% smaller than in the measured structure from which it began. The calculation leaves out thermal and zero-point expansion.", "The strongest bonds, judged by their lengths, form separate C₁₇H₁₈ON₂Br₂ groups, and the shortest contact between those is H–H at 2.34 Å. Between atoms other than H it is O–Br at 3.03 Å.", "No moments survive from a start with parallel spins.", "The band gap is indirect, from a point near k = (0.33, 0, −0.56) to Γ. At their nearest, the two edges' k-points lie 0.26 Å⁻¹ apart. The least direct gap lies at Γ. Here k is in the reciprocal axes of the conventional cell."]}, "run_times": {"relaxation_and_ground_state": ["The learned potential PET-MAD, first guess at the structure, which DFT may not use (80 atoms): 49 s on 4 vCPUs (AMD EPYC).", "r²SCAN+rVV10 single point, 2 runs (80 atoms, 12 k-points, spin-polarised): 22 to 35 s each on 16 vCPUs (Intel Xeon).", "r²SCAN+rVV10 relaxation, 4 runs (80 atoms): from 22 s (18 k-points, 2 steps) to 67 s (12 k-points, 15 steps) on 16 vCPUs, summing to 2.8 min.", "r²SCAN+rVV10 single point with band energies, 2 runs (80 atoms, 18 k-points): 17 s (bands at 51 k-points) and 32 s (bands at 40 k-points) on 16 vCPUs.", "Together these used 77 vCPU-minutes."]}}